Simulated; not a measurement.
{"formula": "CoF2", "space_group": "P4_2/mnm", "property": "relaxed structure and ground state", "method": {"name": "r²SCAN-L", "program": "VASP 6.6.1", "in_general": "The crystal is relaxed with density functional theory in VASP, a plane-wave PAW code, using r²SCAN-L, a meta-GGA functional that takes the density's Laplacian in place of the orbitals' kinetic energy, with spin. DFT starts from a learned potential's guess (PET-MAD or PET-OMat) where that lies near the starting structure, and from the starting structure too where the guess goes far. A few collinear magnetic orders are tried wherever a moment survives, and the relaxation keeps the starting symmetry unless such an order lowers it. All this is at 0 K, for perfectly ordered crystals, without zero-point energy, spin–orbit coupling, a Hubbard U or long-range dispersion forces. VASP gives the energies, forces and stresses, and our own optimiser moves the atoms and the cell, with the stress corrected for the finite cutoff. With moments it converges badly in VASP at these settings. In our tests on 16 small magnets a tenth of its runs failed, and only four crystals had a result after four or more hours on 16 CPUs. Four elements that it doesn't take here converged in it to energies that seem too low by over 0.1 eV per atom, and a compound could do the same.", "caveats": ["In our tests this functional took one or more elements, which it isn't run on, to energies that seem too low by over 0.1 eV per atom. A compound could do the same."]}, "values": {"volume_Å3_per_atom": 11.7, "density_g_per_cm3": 4.59, "formation_energy_eV_per_atom": -2.024, "band_gap_eV": 1.32, "least_direct_gap_eV": 1.38, "magnetic_order": "antiferromagnetic", "net_spin_moment_μB_per_formula_unit": 0.0, "largest_atomic_spin_moment_μB": 2.58}, "structure": {"cell": {"a": 4.667, "c": 3.222}, "sites": [["Co", "2a", 0, 0, 0], ["F", "4f", 0.3043, 0.3043, 0]], "relaxed_in": "r²SCAN-L", "starting_structure": "a measured one from the Crystallography Open Database", "before_relaxation": {"space_group": "P4_2/mnm", "cell": {"a": 4.696, "c": 3.179}, "sites": [["Co", "2a", 0, 0, 0], ["F", "4f", 0.3034, 0.3034, 0]]}}, "measured": ["Measured at 293 K: a = 4.696 Å and c = 3.179 Å (O'Toole and Streltsov, Acta Crystallographica B, 2001; COD 2103614). The relaxed volume is 0.1% larger. In the measured cell, the relaxed fractional coordinates put every atom within 0.01 Å of its measured place."], "notes_on_the_results": {"notes": ["Relaxed CoF₂: space group P4_2/mnm, 6 atoms in the primitive cell, 11.70 Å³ per atom, 4.59 g/cm³", "Neighbours: Co has 6 F (2 at 2.01 and 4 at 2.06 Å) [CoF₆ octahedron, angles 77 to 103°]. F has 3 Co (1 at 2.01 and 2 at 2.06 Å). The shortest Co–Co distance is 3.22 Å.", "Formation energy: −2.024 eV per atom, from ferromagnetic fcc Co (space group Fm-3m, not its usual form) and F₂ molecules.", "Magnetism: antiferromagnetic, with no net moment. Spins are parallel out to 3.22 Å, and opposed in half of the Co–Co pairs at 3.67 Å and in all at 4.67 Å. The spins form alternating (110) layers, 3.3 Å apart. The moments within atomic spheres, whose radii are about 0.4 of each atom's shortest bond and so grow with it, are Co ±2.58; F ±0.11 and ±0.02 μB.", "This is the lowest state found from ten collinear starts. On the structure relaxed from parallel spins, rougher runs with fewer k-points give the states these energies in meV per Co, by the share of Co–Co pairs that are opposed: this order (none at 3.23 Å, half at 3.67 Å and all at 4.66 Å), −29; none at 3.23 Å, all at 3.67 Å and none at 4.66 Å, −23; half at 3.23 Å, 3/4 at 3.67 Å and none at 4.66 Å, −19.8; all at 3.23 Å, half at 3.67 Å and all at 4.66 Å, −17.1; parallel, 0. With each relaxed and with the full k-points, this state lies 11.7 meV per Co below parallel spins. The list leaves out further states, from −15.6 up.", "Band gap (r²SCAN-L): 1.32 eV, indirect. The least direct gap is 1.38 eV. That is in the zone of the magnetic cell, which is twice as large as the crystal's primitive cell and folds its bands."]}, "run_times": {"this_calculation": ["VASP, r²SCAN-L single point, 13 runs: from 61 s (6 atoms, 72 k-points, light settings) to 12 min (24 atoms, 18 k-points, spin-polarised, light settings) on 4 vCPUs (AMD EPYC), summing to 54 min.", "VASP, r²SCAN-L single point, 2 runs (12 atoms, 160 k-points, spin-polarised): 3.8 to 19 min each on 16 vCPUs.", "The learned potential PET-OMat, finite-difference Hessian to precondition DFT's relaxation, 2 runs: 9 s (6 atoms) and 15 s (12 atoms) on 4 vCPUs (AMD EPYC).", "VASP, r²SCAN-L relaxation (6 atoms, 72 k-points, spin-polarised, 4 steps): 10 min on 4 vCPUs (AMD EPYC).", "VASP, r²SCAN-L relaxation, 2 runs (12 atoms, 160 k-points, spin-polarised, 3 steps): 15 to 35 min each on 16 vCPUs (AMD EPYC).", "VASP, r²SCAN-L single point with band energies (12 atoms, 160 k-points, bands at 167 k-points, spin-polarised): 12 min on 16 vCPUs (AMD EPYC).", "Together these used 27 vCPU-hours."]}}